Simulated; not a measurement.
{"material": "amorphous As₂₀Ge₁₆Te₃₅Se₂₉", "family": "selector and phase-change alloys", "design": {"base": "Te", "second": "Se", "second_percent": 29, "third": "Ge", "third_percent": 16, "fourth": "As", "fourth_percent": 20}, "nominal_atomic_percent": {"As": 20.0, "Ge": 16.0, "Se": 29.0, "Te": 35.0}, "method": "One cell of this glass, which learned potentials quenched from the melt and DFT then relaxed. One cell's values scatter about the glass's. The melts were cooled under a load, which was chosen to bring six trial glasses near their measured densities. So fast a quench leaves more disorder than a real glass has, and the composition may really crystallise or unmix. VASP then calculated the cells in r²SCAN+rVV10 at one k-point, without spin. A cell counts as relaxed if no force is over 0.15 eV/Å. A learned potential proposes how the ions follow a strain or a field, and directions in which it slides are pinned. That can leave one cell's modulus a fifth too high. The moduli are Voigt's averages, an upper bound. Neighbours are counted within 0.4 Å of the sum of their covalent radii but not across four-membered rings, and their means are over the atoms. The mean bond length averages each kind of bond's median. The formation energy is from the elements' crystals and molecules, whose runs had their own cutoff and k-meshes, with no correction. The electrons' responses are plain r²SCAN's. The spectrum is of independent electrons on a finer mesh, with the empty bands raised by HSE06's shift. Tauc's line is fitted where α is 100,000 to 400,000 per cm. The index is at 1550 nm, from that spectrum alone. The index leaves out the defects' absorption, below the Tauc gap or under 0.25 eV in r²SCAN. A nearly gapless cell's index can be a fifth from the others'.", "check_against_measurements": {"summary": "Against measurements on chalcogenide films and glasses, this method's mean error, and its root-mean-square error in a change, were: density 3% low and 4% (32 cases, and 1 with no value); Young's modulus 14% low and 20% (32 cases); index 7% high and 11% (18 cases); dielectric constant κ 4% high and 24% (8 cases, and 2 with no value); Tauc gap 22% low and 29% (27 cases). Over amorphous materials of all sorts, they were 1% high and 2% for 50 bond lengths, and 1% high and 13% for 53 coordination numbers. Between like materials the Tauc gap did no better than predicting no change. There were too few cases to judge dielectric constant κ. No formation energy or thermal conductivity was compared.", "properties": {"density": {"bar": "met", "least_change_taken_as_resolved": "10%"}, "Young's modulus": {"bar": "missed, with an error in a change of 20%, against a bar of 13% and 44% for predicting no change", "least_change_taken_as_resolved": "22%"}, "refractive index": {"bar": "missed, with an error in a change of 11%, against a bar of 3.5% and 22% for predicting no change", "least_change_taken_as_resolved": "13%"}, "mean bond length": {"bar": "missed, with an error in a change of 2.7% among films, against a bar of 2% and 22% for predicting no change", "least_change_taken_as_resolved": "4%"}, "mean coordination number": {"bar": "missed, with an error in a change of 13% (15% among films), against a bar of 10% and 69% for predicting no change", "least_change_taken_as_resolved": "17%"}}, "failed": {"Tauc gap, between like materials": "an error in a change of 29%, against a bar of 9% and 24% for predicting no change"}}, "atoms_in_the_cell": {"As": 20, "Ge": 16, "Se": 29, "Te": 35}, "density_g_per_cm3": 4.831, "youngs_modulus_gpa": 18.584, "mean_coordination": 2.56, "mean_bond_length_angstrom": 2.538, "formation_energy_ev_per_atom": -0.015, "bulk_modulus_gpa": 13.663, "shear_modulus_gpa": 7.297, "failures": [], "structure_from_the_learned_potential": {"cubic_cell_side_angstrom": 14.84, "positions_angstrom": {"As": [[5.778, 0.825, 4.716], [9.458, 9.913, 12.311], [8.846, 7.719, 5.007], [13.239, 13.566, 12.083], [9.545, 4.4, 1.796], [7.062, 11.302, 8.06], [14.051, 4.489, 6.658], [12.329, 8.195, 13.337], [6.312, 13.503, 7.113], [13.533, 10.381, 13.455], [2.956, 5.813, 12.984], [4.887, 3.126, 4.526], [1.557, 10.919, 8.705], [6.243, 10.961, 2.061], [0.36, 14.553, 8.406], [8.995, 0.11, 8.861], [0.04, 2.499, 1.646], [8.852, 2.414, 13.625], [12.567, 9.684, 2.23], [8.51, 1.636, 1.112]], "Ge": [[5.976, 10.034, 11.369], [0.639, 3.364, 13.12], [3.393, 9.292, 2.523], [8.98, 13.701, 4.528], [2.077, 2.41, 6.185], [2.879, 14.542, 8.344], [13.059, 5.65, 3.239], [1.972, 0.009, 11.786], [7.733, 13.134, 11.34], [9.223, 2.553, 8.791], [4.728, 9.055, 14.541], [14.817, 8.638, 1.81], [11.439, 4.663, 8.733], [10.642, 14.531, 10.692], [10.853, 7.645, 6.487], [11.256, 10.983, 5.339]], "Se": [[7.124, 3.478, 8.257], [8.749, 11.734, 9.701], [11.996, 12.614, 10.222], [5.095, 10.536, 9.251], [3.71, 1.87, 7.811], [6.984, 0.225, 10.153], [13.765, 5.007, 8.967], [7.011, 12.472, 5.029], [14.827, 1.303, 6.599], [12.721, 11.471, 0.598], [4.087, 8.888, 12.28], [5.278, 9.673, 3.887], [10.902, 2.994, 7.116], [11.228, 8.676, 11.247], [13.706, 2.337, 14.387], [6.19, 12.014, 12.716], [13.344, 10.887, 4.147], [9.39, 4.706, 14.258], [1.363, 9.415, 3.652], [2.756, 1.973, 3.951], [10.122, 6.589, 8.462], [9.474, 13.895, 12.727], [11.373, 9.78, 7.37], [7.741, 8.464, 11.472], [3.826, 14.103, 10.492], [0.606, 12.936, 11.356], [6.977, 9.276, 0.48], [3.618, 7.422, 1.046], [0.062, 6.231, 1.857]], "Te": [[8.342, 1.371, 4.586], [14.572, 9.425, 10.039], [2.124, 8.875, 7.11], [10.97, 13.416, 6.166], [10.861, 6.65, 2.286], [0.343, 5.871, 12.475], [4.132, 4.94, 10.794], [7.571, 4.432, 5.829], [6.825, 14.592, 0.335], [9.779, 12.809, 2.185], [7.333, 5.615, 2.675], [14.779, 14.819, 2.57], [10.835, 0.377, 1.375], [6.34, 5.244, 12.376], [7.135, 8.303, 6.924], [12.898, 3.051, 3.342], [9.401, 9.95, 3.771], [2.842, 3.604, 14.452], [5.505, 6.231, 6.083], [0.941, 9.299, 14.31], [1.129, 2.263, 10.818], [2.681, 0.088, 14.3], [0.48, 13.375, 0.304], [3.779, 12.798, 6.625], [3.782, 11.306, 0.799], [6.221, 2.612, 13.374], [12.623, 1.228, 11.25], [5.602, 3.56, 2.007], [1.68, 7.501, 9.537], [10.282, 3.784, 10.854], [1.77, 4.997, 6.501], [13.362, 6.954, 5.603], [0.142, 12.319, 6.983], [4.842, 0.094, 2.27], [10.061, 8.649, 14.575]]}}, "structure_relaxed_by_dft": {"cubic_cell_side_angstrom": 14.793, "positions_angstrom": {"As": [[5.826, 0.869, 4.764], [9.583, 9.465, 11.962], [8.714, 7.941, 5.058], [13.223, 13.55, 12.012], [9.574, 4.35, 1.789], [7.102, 11.413, 7.943], [13.802, 4.668, 6.709], [12.193, 8.08, 13.645], [6.279, 13.655, 6.909], [13.247, 10.33, 13.351], [2.999, 5.796, 12.837], [4.84, 3.21, 4.81], [1.548, 10.684, 8.742], [6.857, 9.955, 1.945], [0.348, 14.425, 8.441], [8.958, 0.035, 8.8], [0.085, 2.512, 1.633], [8.718, 2.415, 13.515], [12.626, 9.696, 2.277], [8.419, 1.665, 1.073]], "Ge": [[6.048, 9.879, 11.228], [0.54, 3.416, 13.053], [3.512, 9.44, 2.31], [9.09, 13.781, 4.568], [1.889, 2.361, 6.165], [2.859, 14.484, 8.323], [13.135, 5.793, 3.223], [1.993, 0.017, 11.766], [7.855, 12.935, 11.295], [9.113, 2.483, 8.821], [4.658, 9.002, 14.272], [0.105, 8.84, 1.754], [11.24, 4.779, 8.777], [10.65, 14.443, 10.601], [10.727, 7.877, 6.565], [11.214, 11.049, 5.28]], "Se": [[6.946, 3.263, 8.3], [8.853, 11.579, 9.59], [12.033, 12.513, 10.168], [5.164, 10.737, 9.221], [3.548, 1.924, 7.814], [6.959, 0.048, 10.161], [13.558, 5.25, 9.028], [7.106, 12.478, 4.948], [14.657, 1.2, 6.602], [12.615, 11.464, 0.596], [4.045, 8.845, 11.981], [5.433, 9.082, 3.652], [10.761, 3.066, 7.164], [11.306, 7.857, 11.388], [13.609, 2.385, 14.35], [6.565, 11.638, 12.779], [13.419, 10.884, 4.187], [9.303, 4.702, 14.217], [1.5, 9.796, 3.491], [2.75, 1.98, 3.981], [9.866, 6.686, 8.438], [9.553, 13.817, 12.67], [11.428, 9.944, 7.438], [7.716, 8.184, 11.155], [3.85, 14.078, 10.479], [0.638, 12.893, 11.265], [6.824, 8.264, 0.181], [3.278, 7.556, 0.796], [0.281, 6.426, 2.005]], "Te": [[8.36, 1.48, 4.468], [14.413, 9.254, 9.899], [2.25, 8.634, 7.206], [11.084, 13.54, 6.204], [10.895, 6.628, 2.146], [0.294, 5.956, 12.525], [4.094, 4.8, 10.636], [7.404, 4.479, 5.994], [6.861, 14.43, 0.524], [9.917, 12.894, 2.247], [7.467, 5.633, 2.89], [14.665, 0.019, 2.563], [10.824, 0.554, 1.444], [6.139, 5.156, 12.426], [7.0, 8.621, 6.936], [13.09, 3.175, 3.48], [9.203, 10.01, 3.536], [2.795, 3.606, 14.32], [5.412, 6.284, 6.423], [0.809, 9.455, 14.106], [1.088, 2.25, 10.765], [2.7, 0.063, 14.271], [0.496, 13.317, 0.331], [3.789, 12.799, 6.54], [4.048, 11.292, 0.55], [6.08, 2.545, 13.506], [12.645, 1.237, 11.049], [5.24, 4.126, 2.385], [1.611, 7.283, 9.637], [10.125, 3.798, 10.891], [1.55, 4.969, 6.298], [13.245, 7.106, 5.626], [0.228, 12.186, 7.015], [4.838, 0.144, 2.395], [9.813, 8.796, 14.533]]}}, "run_times": ["melt and quench on a learned NEP in LAMMPS, and an anneal on PET-MAD-S 1.6, 6 runs (100 atoms): 865 to 909 s each on 4 vCPUs (AMD EPYC).", "r²SCAN+rVV10 relaxation in VASP, 6 runs (100 atoms): 385 to 2,395 s each on 16 vCPUs (AMD EPYC, Intel Xeon).", "r²SCAN response to a field in VASP, 4 runs (100 atoms): 1,505 to 2,871 s each on 16 vCPUs (AMD EPYC, Intel Xeon).", "r²SCAN+rVV10 force constants in VASP, 4 runs (100 atoms): 593 to 623 s each on 16 vCPUs (AMD EPYC, Intel Xeon).", "r²SCAN+rVV10 elastic constants in VASP, 6 runs (100 atoms): 704 to 1,645 s each on 16 vCPUs (AMD EPYC, Intel Xeon).", "HSE06 levels in VASP, 4 runs (100 atoms): 209 to 255 s each on 16 vCPUs (AMD EPYC, Intel Xeon).", "r²SCAN optical spectrum in VASP, 4 runs (100 atoms): 601 to 1,077 s each on 16 vCPUs (AMD EPYC)."]}